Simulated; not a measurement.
{"formula": "NaCuPS4", "space_group": "I4/mcm", "property": "effective masses", "method": {"name": "r²SCAN without spin–orbit coupling or phonons, as the bare bands' conductivity masses, averaged over each edge's carriers at 300 K", "program": "The DFT code and BoltzTraP2 26.3.1", "known_error": "We have no test on magnets, whose masses depend strongly on the functional."}, "notes": ["A carrier's mass is the harmonic mean over directions.", "The distance to the next band is the least at one k-point, among the states within 0.1 eV of the edge.", "Spin–orbit coupling splits a degenerate valence top, and can make the holes' density-of-states mass lighter.", "The moments are held in their order, which a real crystal may have lost at 300 K. Another order, even of nearly the same energy, can halve or double a heavy mass.", "The remaining notes are on the crystal's structure and ground state.", "r²SCAN can choose the wrong magnetic order, or give one to a crystal that really has none."], "caution": "Some of these results are doubtful; see the notes after them.", "values": {"electron_mass_mₑ": 1.2, "electron_masses_by_direction_mₑ": {"in the ab plane": 1.7, "along c": 0.77}, "electron_density_of_states_mass_mₑ": 5.1, "effective_density_of_conduction_states_at_300_K_per_cm3": 2.9e+20, "distance_to_the_next_conduction_band_of_its_spin_eV": 0.0, "hole_mass_mₑ": 0.77, "hole_masses_by_direction_mₑ": {"in the ab plane": 1.5, "along c": 0.39}, "hole_density_of_states_mass_mₑ": 3.6, "effective_density_of_valence_states_at_300_K_per_cm3": 1.7e+20, "distance_to_the_next_valence_band_of_its_spin_eV": 0.0}, "structure": {"cell": {"a": 7.357, "c": 12.062}, "sites": [["Na", "4a", 0, 0, 0.25], ["Cu", "4d", 0, 0.5, 0], ["P", "4b", 0, 0.5, 0.25], ["S", "16l", 0.1507, 0.6507, 0.1404]], "relaxed_in": "r²SCAN", "starting_structure": "a calculated one, made by putting other elements into a structure from the Materials Project or the Crystallography Open Database and relaxing it with the learned potential PET-OMat"}, "ground_state": {"method": "r²SCAN", "program": "dft", "energy_above_hull_meV_per_atom": 9, "magnetic_order": "antiferromagnetic"}, "notes_on_the_results": {"notes": ["Two bands of one spin meet at the valence top, to within 5 meV.", "The gap of these bands, 0.54 eV, is well under HSE06's, 1.66, but HSE06 can overstate the gaps of such compounds, so either may be the nearer.", "The magnetic cell is twice as large as the crystal's primitive cell. That folds the bands, so the next band can be the same one, brought from another wavevector.", "The remaining notes are on the crystal's structure and ground state.", "Without a U, the gap in r²SCAN of a compound with moments on an open d shell can be several times too narrow."]}, "run_times": {"this_property": ["r²SCAN single point with band energies, 7 runs (28 atoms, 75 k-points, spin-polarised): from 8 s (bands at 1 k-point) to 3.2 min (bands at 320 k-points) on 16 vCPUs, summing to 8.5 min.", "BoltzTraP2, band interpolation and Boltzmann transport (28 atoms, 8 bands, 587 irreducible k-points): 9 s on 4 vCPUs (Intel Xeon).", "Together these used 2.3 vCPU-hours."]}}